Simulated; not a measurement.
{"conductor": "Ir (fcc)", "space_group": "Fm-3m (225)", "shape": "a free-standing (110) film", "atoms_in_the_bare_cut's_repeat": "Ir8", "cover_on_the_upper_face": "O", "nominal_thickness_nm_at_r²SCAN's_lattice": 1.09, "series": ["The (110) films of Ir (fcc), with O on the upper face", "Covers on the 1.09 nm (110) film of Ir (fcc)"], "about": "The ballistic conductance counts the channels that are open along the current, with the atoms at rest. It's the most that this perfect periodic structure could pass, with ideal contacts, and isn't a resistivity: a real line conducts far less once it's longer than a mean free path, and roughness can scatter its surface's states most.", "method": "Plane-wave PAW DFT in VASP, in r²SCAN, PBEsol, RPBE and PBEsol+SOC, at 450 eV, with the datasets O and Ir, about 13 Å of vacuum and no dipole correction. The structure is r²SCAN's, and in PBEsol and RPBE it's scaled evenly to that method's own bulk volume, without being relaxed again. PBEsol+SOC adds spin–orbit coupling to PBEsol's converged potential, without further self-consistency. The self-consistent run, which gives the work function, has a Gaussian smearing of 0.06 eV, and k-points that span 60 Å or more. In its fixed potential we took the bands and their slopes at 204 k-points in r²SCAN. Our own script then continued each level linearly across its cell of that mesh, found the chemical potential at 300 K, and averaged the number of open channels over the electrons' energies. The bulk's values are calculated likewise, along the same direction. The nominal thickness is that of a layer that holds the conductor's atoms at the bulk's mean volume for an atom. The adsorption energy is over the bare film and half of a molecule of O2, at 0 K and with no zero-point energy, so a negative one binds. 1 fΩ m² is 10⁻¹⁵ Ω m², and one quantum is 77.5 µS.", "structure_found_by": "It's a flat cut through the crystal. It keeps r²SCAN's bulk lattice along its plane, in the shortest repeat. PBEsol relaxed all its atoms, both as cut and from a shaken start with no symmetry. The shaken one ended no lower, to within 5 meV, so r²SCAN then relaxed the other. Longer repeats and other packings weren't searched, so it needn't be the lowest form, and a real film might reconstruct or break up. One O atom in each repeat was then set on the upper face at 6 places in turn, and the whole film was shaken and relaxed in PBEsol. Those ended up to 1.06 eV apart, and r²SCAN relaxed the lowest, in any symmetry that it nearly had and that cost it no energy. Other coverages, other orders and starts beneath the face weren't tried. The cover has one atom in each repeat of the bare film, or 9.5 per nm². It's perfectly ordered, so it changes the bands but scatters nothing. Its atoms lie 2.7 Å apart, in rows that are 3.9 Å apart and run at 0° to [1-10] and 90° to [001]. r²SCAN's relaxation has 0.1 eV of smearing, and k-points that span 40 Å or more. With those it also tried a start with parallel moments and one with mixed signs. No moment of 0.1 μB stayed that lowers the cell by 3 meV, so the final runs start with no spin. The bare film, with which it's compared, is magnetic.", "tests": "Our sums gave free electrons' exact conductance within 1% in one, two and three dimensions, but they can miscount at a node or a small gap, usually upwards, unless the mesh there is very fine. Several metals' bulk conductances are within about 1% of those that a second code, our DFT code, gave by another method, and CoSi's and CuAl2's within 3%. A finer mesh moved most tested bulks' by at most about 1%. In seven films, of Cu, Ru, Mo, NiAl, MoP, CoSi and NbAs, a cutoff of 600 eV, 5 Å more vacuum, denser k-points or a finer mesh for the bands moved r²SCAN's conductance by at most 1.1%, its excess energy by 0.4% and its work function by 0.03 eV (0.7%). ", "lab_check": "The conductance hasn't been checked against measurements. The work functions missed our check, on 24 clean faces of ten elements, in films of 1.5 nm or more, against Derry, Kern and Worth's recommended values (as arXiv:1902.07811 quotes them). On average r²SCAN's were 0.28 eV (5.9%) off, PBEsol's 0.20 eV (4.2%) and RPBE's 0.41 eV (8.7%), mostly too low, where our mark was 5%. Their changes between faces were 38 to 43% off, against a mark of 35%, though about 89% had the right sign.", "doubts": ["Some of these results are doubtful; see the notes after them."], "results": {"r²SCAN": {"ballistic_conductance_along": {"[1-10]": {"in_quanta_of_2e2_over_h_per_nm_of_width": 19.7, "per_area_of_the_cross_section_per_fOhm_m2": 1.4, "the_bulk's_per_fOhm_m2": 2.01, "over_the_bulk's": 0.697, "over_the_bare_film's": 0.909, "quanta_with_the_chemical_potential_shifted_by_eV": {"-0.2": 17.2, "-0.1": 19.2, "+0.1": 18.3, "+0.2": 18.9}, "conductivity_over_the_bulk's_if_all_states_had_one_lifetime": 0.418}, "[001]": {"in_quanta_of_2e2_over_h_per_nm_of_width": 14.9, "per_area_of_the_cross_section_per_fOhm_m2": 1.06, "the_bulk's_per_fOhm_m2": 2.02, "over_the_bulk's": 0.524, "over_the_bare_film's": 0.85, "quanta_with_the_chemical_potential_shifted_by_eV": {"-0.2": 12.5, "-0.1": 14.9, "+0.1": 13.7, "+0.2": 13.5}, "conductivity_over_the_bulk's_if_all_states_had_one_lifetime": 0.234}}, "density_of_states_at_the_chemical_potential_per_eV_and_atom_of_the_conductor": 1.18, "the_bulk's_density_of_states": 0.876, "mean_of_the_two_faces'_work_functions_eV": 6.08, "adsorption_energy_eV_per_atom": -1.91}, "PBEsol": {"lengths_scaled_by": 0.9951, "ballistic_conductance_along": {"[1-10]": {"in_quanta_of_2e2_over_h_per_nm_of_width": 19.7, "per_area_of_the_cross_section_per_fOhm_m2": 1.41, "the_bulk's_per_fOhm_m2": 2.04, "over_the_bulk's": 0.69, "over_the_bare_film's": 0.846, "quanta_with_the_chemical_potential_shifted_by_eV": {"-0.2": 16.9, "-0.1": 19.5, "+0.1": 18.4, "+0.2": 18.8}, "conductivity_over_the_bulk's_if_all_states_had_one_lifetime": 0.416}, "[001]": {"in_quanta_of_2e2_over_h_per_nm_of_width": 14.9, "per_area_of_the_cross_section_per_fOhm_m2": 1.06, "the_bulk's_per_fOhm_m2": 2.06, "over_the_bulk's": 0.516, "over_the_bare_film's": 0.757, "quanta_with_the_chemical_potential_shifted_by_eV": {"-0.2": 12.6, "-0.1": 15.3, "+0.1": 14.0, "+0.2": 13.6}, "conductivity_over_the_bulk's_if_all_states_had_one_lifetime": 0.23}}, "density_of_states_at_the_chemical_potential_per_eV_and_atom_of_the_conductor": 1.2, "the_bulk's_density_of_states": 0.895, "mean_of_the_two_faces'_work_functions_eV": 6.0, "adsorption_energy_eV_per_atom": -2.1}, "RPBE": {"lengths_scaled_by": 1.0091, "ballistic_conductance_along": {"[1-10]": {"in_quanta_of_2e2_over_h_per_nm_of_width": 19.5, "per_area_of_the_cross_section_per_fOhm_m2": 1.38, "the_bulk's_per_fOhm_m2": 1.99, "over_the_bulk's": 0.691, "over_the_bare_film's": 0.84, "quanta_with_the_chemical_potential_shifted_by_eV": {"-0.2": 16.7, "-0.1": 19.1, "+0.1": 18.3, "+0.2": 19.4}, "conductivity_over_the_bulk's_if_all_states_had_one_lifetime": 0.417}, "[001]": {"in_quanta_of_2e2_over_h_per_nm_of_width": 14.8, "per_area_of_the_cross_section_per_fOhm_m2": 1.04, "the_bulk's_per_fOhm_m2": 2.01, "over_the_bulk's": 0.518, "over_the_bare_film's": 0.753, "quanta_with_the_chemical_potential_shifted_by_eV": {"-0.2": 12.1, "-0.1": 14.8, "+0.1": 13.7, "+0.2": 13.9}, "conductivity_over_the_bulk's_if_all_states_had_one_lifetime": 0.232}}, "density_of_states_at_the_chemical_potential_per_eV_and_atom_of_the_conductor": 1.3, "the_bulk's_density_of_states": 0.967, "mean_of_the_two_faces'_work_functions_eV": 5.82, "adsorption_energy_eV_per_atom": -1.65}, "PBEsol+SOC": {"lengths_scaled_by": 0.9951, "ballistic_conductance_along": {"[1-10]": {"in_quanta_of_2e2_over_h_per_nm_of_width": 18.4, "per_area_of_the_cross_section_per_fOhm_m2": 1.32, "the_bulk's_per_fOhm_m2": 1.94, "over_the_bulk's": 0.678, "over_the_bare_film's": 0.979, "quanta_with_the_chemical_potential_shifted_by_eV": {"-0.2": 16.2, "-0.1": 17.4, "+0.1": 17.4, "+0.2": 17.1}, "conductivity_over_the_bulk's_if_all_states_had_one_lifetime": 0.392}, "[001]": {"in_quanta_of_2e2_over_h_per_nm_of_width": 14.4, "per_area_of_the_cross_section_per_fOhm_m2": 1.03, "the_bulk's_per_fOhm_m2": 1.95, "over_the_bulk's": 0.527, "over_the_bare_film's": 0.992, "quanta_with_the_chemical_potential_shifted_by_eV": {"-0.2": 12.7, "-0.1": 13.8, "+0.1": 13.4, "+0.2": 12.7}, "conductivity_over_the_bulk's_if_all_states_had_one_lifetime": 0.228}}, "density_of_states_at_the_chemical_potential_per_eV_and_atom_of_the_conductor": 1.3, "the_bulk's_density_of_states": 0.91}}, "agreement_on_the_conductance_per_area": {"[1-10]": {"range_across_methods_as_percent_of_their_mean": 7, "it_is": "below the bulk's in every method"}, "[001]": {"range_across_methods_as_percent_of_their_mean": 4, "it_is": "below the bulk's in every method"}}, "inside_the_film": {"about": "In r²SCAN. The shares of the conductance along [1-10] weigh each state by its projections on the atoms' spheres, which favour d orbitals.", "layers": 8, "spacings_of_the_top_layers_in_the_bulk_and_here_A": [[1.362, 1.356], [1.362, 1.315], [1.362, 1.427]], "the_cover": {"atoms_per_nm2": 9.5, "height_over_the_conductor's_highest_atom_A": 1.38, "bonds_within_1.25_times_its_shortest_A": {"Ir": [1.94, 1.94]}, "percent_of_the_conductance": 2.7}, "percent_of_the_conductance_by_layer_from_the_top": [["Ir", 14.0], ["Ir", 14.6], ["Ir", 9.7], ["Ir", 10.0], ["Ir", 10.8], ["Ir", 8.8], ["Ir", 12.8], ["Ir", 16.6]]}, "structure_in_r²SCAN": {"repeat_A": [[2.724, 0.0, 0.0], [0.0, 3.8524, 0.0]], "currents'_directions": {"[1-10]": [1.0, 0.0, 0.0], "[001]": [0.0, 1.0, 0.0]}, "atoms_A": [["Ir", 1.377, 2.147, 7.513], ["Ir", 0.015, 0.221, 8.68], ["Ir", 1.377, 2.147, 10.131], ["Ir", 0.015, 0.221, 11.484], ["Ir", 1.377, 2.147, 12.794], ["Ir", 0.015, 0.221, 14.221], ["Ir", 1.377, 2.147, 15.535], ["Ir", 0.015, 0.221, 16.891], ["O", 1.377, 0.221, 18.274]]}, "notes_on_the_results": {"doubts": ["Of the bare film. A start with moments didn't settle or gave no result, so a lower magnetic state may be missed.", "Of the bare film. It has moments in r²SCAN, unlike the bulk in these runs. r²SCAN tends to overestimate a metal's moments, so they may be too large or spurious.", "Of the bare film. The methods differ by over half on the largest moment, which is part of their spread."]}, "run_times": ["r²SCAN relaxation of a bulk crystal, in VASP, 2 runs (1 atoms): 13 to 29 s each on 16 vCPUs (AMD EPYC).", "r²SCAN bands of a bulk crystal, in VASP (1 atoms): 200 s on 16 vCPUs (AMD EPYC).", "PBEsol relaxation of a bulk crystal, in VASP, 2 runs (1 atoms): 6 to 26 s each on 16 vCPUs (AMD EPYC).", "PBEsol bands of a bulk crystal, in VASP (1 atoms): 95 s on 16 vCPUs (AMD EPYC).", "RPBE relaxation of a bulk crystal, in VASP, 2 runs (1 atoms): 7 to 15 s each on 16 vCPUs (AMD EPYC).", "RPBE bands of a bulk crystal, in VASP (1 atoms): 379 s on 16 vCPUs (AMD EPYC).", "PBEsol bands with spin–orbit coupling of a bulk crystal, in VASP (1 atoms): 740 s on 16 vCPUs (AMD EPYC).", "PBEsol relaxation of a film, in VASP, 9 runs (8 to 9 atoms): 57 to 1,948 s each on 16 vCPUs (AMD EPYC).", "r²SCAN relaxation of a film, in VASP, 3 runs (8 to 9 atoms): 339 to 953 s each on 16 vCPUs (AMD EPYC).", "r²SCAN single point of a film, in VASP, 7 runs (8 to 9 atoms): 393 to 1,521 s each on 16 vCPUs (AMD EPYC, Intel Xeon).", "r²SCAN bands of a film, in VASP, 2 runs (8 to 9 atoms): 881 to 1,954 s each on 16 vCPUs (AMD EPYC, Intel Xeon).", "r²SCAN single point of a bulk crystal, in VASP (1 atoms): 80 s on 16 vCPUs (AMD EPYC).", "PBEsol bands of a film, in VASP, 2 runs (8 to 9 atoms): 455 to 640 s each on 16 vCPUs (AMD EPYC, Intel Xeon).", "PBEsol single point of a film, in VASP, 2 runs (8 atoms): 286 to 307 s each on 16 vCPUs (AMD EPYC).", "PBEsol single point of a bulk crystal, in VASP (1 atoms): 35 s on 16 vCPUs (Intel Xeon).", "RPBE bands of a film, in VASP, 2 runs (8 to 9 atoms): 456 to 918 s each on 16 vCPUs (AMD EPYC).", "RPBE single point of a film, in VASP, 2 runs (8 atoms): 300 to 318 s each on 16 vCPUs (AMD EPYC, Intel Xeon).", "RPBE single point of a bulk crystal, in VASP (1 atoms): 23 s on 16 vCPUs (Intel Xeon).", "PBEsol bands with spin–orbit coupling of a film, in VASP, 2 runs (8 to 9 atoms): 1,186 to 1,387 s each on 16 vCPUs (AMD EPYC).", "PBEsol relaxation of a film, in VASP, which ended unfinished (9 atoms): 1,465 s on 16 vCPUs (AMD EPYC).", "r²SCAN relaxation of a molecule, in VASP, 2 runs (2 atoms): 24 to 63 s each on 16 vCPUs (AMD EPYC).", "r²SCAN single point of a molecule, in VASP (2 atoms): 34 s on 16 vCPUs (AMD EPYC).", "PBEsol relaxation of a molecule, in VASP, 2 runs (2 atoms): 14 to 30 s each on 16 vCPUs (AMD EPYC).", "PBEsol single point of a molecule, in VASP (2 atoms): 14 s on 16 vCPUs (AMD EPYC).", "RPBE relaxation of a molecule, in VASP, 2 runs (2 atoms): 17 to 28 s each on 16 vCPUs (AMD EPYC).", "RPBE single point of a molecule, in VASP (2 atoms): 13 s on 16 vCPUs (AMD EPYC)."]}